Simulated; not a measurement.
{"step": "TaCp2N* + H* → TaCpN* + CpH*", "abbreviations": {"CpH": "cyclopentadiene, C5H6", "Cp": "cyclopentadienyl, C5H5"}, "face": "ε-TaN(10-11)", "about": "Part of a network of reactions for the thermal atomic layer deposition of TaN on itself. The slab was cut from the crystal at rev-vdW-DF2's lattice (a = 5.210, c = 2.913 Å), and is 9.2 Å thick, with its lowest 58% of atoms held and N outermost. In rev-vdW-DF2 it had the lowest surface energy of 12 endings with the film's own formula, of 4 low-index faces that aren't polar, each in its smallest cell. In rev-vdW-DF2's tests of this slab with Cl, CO and an adatom, a finer k-mesh than the energies' moved an energy of adsorption by up to 0.02 eV (0.7%), a wider cell (where the site was the same) by 0.006 eV (0.3%), and more held layers by 0.03 eV (1.1%), where the percentages are of those energies' mean size. Vibrations are taken on a rigid slab, so by the reduced mass the stretch of a bond to one of its N, other than H's, can be a quarter or more too low. The film is taken to be this form of the crystal, though it may grow in another, or be amorphous.", "method": "Plane-wave PAW DFT in our DFT code. rev-vdW-DF2 made the structures and vibrations, from starts that learned potentials proposed, and r²SCAN+rVV10, optB88-vdW and RPBE are single points on those structures. optB88-vdW is close kin to rev-vdW-DF2, so their agreement shows little, and RPBE has no dispersion, so it binds large fragments too weakly. A star marks what is adsorbed. Each fragment is alone in its cell on a clean face, where a film that grows is crowded and rough. Energies are electronic, with no zero-point energy unless they say so. The slab is Ta84N84, with its lowest 98 atoms held, in a cell of 1.96 nm² by 27.5 Å, with a dipole correction. Its k-mesh is 2×2 shifted for structures and 2×2 shifted for energies, which are extrapolated from a Gaussian smearing of 0.2 eV. Each energy had a search for lower electronic states. rev-vdW-DF2's also tested for a magnet, and the other methods have spin only where it found one. Wavenumbers are with the slab held still, so by the reduced mass the stretch of a bond to one of its atoms is too low, by up to about half where that atom is much the lighter. Reactants and products are each at their lowest found, and apart, from runs that aren't among those timed here. Atoms count as bonded within 1.22 times the sum of their covalent radii plus 0.1 Å, and hollows of different stacking aren't told apart.", "search": "The learned potential PET-MAD began 64 scans, and refined the lowest. Another learned potential climbed from 32 copies of the lowest tops. A second search began from a low pose of TaCp2N* that DFT had relaxed. DFT tried 4 of the lowest paths, and a lower one may exist. Moves between sites and conformers are taken to be faster than the step. One calculator jumped between all these structures, which is the likely cause of any warning on its trajectory's energy.", "known_errors": ["Against 15 barriers of small molecules on Ru, Rh, Ir and NiAl, derived from measurements (three are those of functionals that match molecular beams, one of them RPBE), the mean absolute error was 0.41 eV (46% of the mean size) in rev-vdW-DF2, 0.50 (55%) in r²SCAN+rVV10, 0.35 (39%) in optB88-vdW and 0.16 (18%) in RPBE. On average rev-vdW-DF2 put the 7 from the gas 0.56 eV (77%) too low, the 5 splittings on the surface 0.29 eV (31%) too low and the 3 recombinations 0.28 eV (22%) too high. In rev-vdW-DF2, 29 differences between them of over 0.2 eV (0.87 on average) were 58% off, and 86% had the right sign. So rev-vdW-DF2 missed our pass mark (0.2 eV and 25%, with differences under 50% off and 85% right in sign). RPBE met it. Trends between faces are barely tested. No measured case had a halogen, a precursor or a large ligand, or was on Mo or a silicide.", "In all 26 whole reactions that were checked against tabulated enthalpies (of metal halides, carbonyls and RuO₄), all four methods put the way from the gaseous precursor to the film too far uphill, by a mean 1.6 to 1.9 eV a molecule (47% to 57% of the mean size). Their spread doesn't show this error, and how it's shared among the steps is unknown.", "A random 162 steps were searched again on PET-MAD alone, about three times as hard and from another seed. In rev-vdW-DF2 its top was over 0.1 eV lower (about 14% of a typical barrier) in 24, and that much higher in 11. Only 10 of the lower ones were converged saddles that lead to the products, and those were at most 0.5 eV lower.", "As a test of the program alone, VASP made r²SCAN+rVV10 single points on the same structures for 1099 steps of smaller fragments without spin. Its barriers differed from our DFT code's by a mean 0.004 eV (0.6% of their mean size), and by at most 0.03."], "outcome": "The top is a saddle that was converged on DFT's forces, with a negative curvature along its mode. DFT relaxations from its two sides gave the structures before and after it. Those could stop at 0.05 eV/Å, so either may be a shelf and no true minimum. It's the highest point of a path of several stages, not all of which DFT followed.", "top_above_the_reactants_eV": {"rev-vdW-DF2": 1.61, "r²SCAN+rVV10": 1.77, "optB88-vdW": 1.53, "RPBE": 1.26, "range": "0.51 eV, 33% of their mean size (0.24 eV without RPBE)"}, "reaction_energy_eV": {"rev-vdW-DF2": -0.16, "r²SCAN+rVV10": -0.14, "optB88-vdW": -0.08, "RPBE": -0.13, "range": "0.08 eV, 63% of their mean size (0.08 eV without RPBE)", "signs": "agree"}, "rates": {"about": "By transition-state theory, at kT/h over the highest in free energy of the top and the two sides, with no tunnelling, diffusion or count of equivalent paths. Where two fragments meet, a constant is per site, and is to be multiplied by both coverages. The adsorbate's atoms vibrate harmonically on a rigid slab, with imaginary modes and those under 50 cm⁻¹ raised to that, which understates the entropy of what is loosely bound.", "°C": [200, 300, 400], "forward": {"rev-vdW-DF2_zero_point_change_to_the_top_eV": 0.11, "rev-vdW-DF2_prefactor_over_the_top_at_300_°C_per_s": "4.5e+13", "log10_rate_constant_per_s": {"rev-vdW-DF2": [-4.7, -1.5, 0.8], "r²SCAN+rVV10": [-6.4, -2.8, -0.4], "optB88-vdW": [-3.8, -0.7, 1.5], "RPBE": [-0.9, 1.7, 3.5], "range": [5.5, 4.5, 3.9], "range_without_RPBE": [2.6, 2.1, 1.9]}}, "backward": {"rev-vdW-DF2_zero_point_change_to_the_top_eV": -0.01, "rev-vdW-DF2_prefactor_over_the_top_at_300_°C_per_s": "3.5e+13", "log10_rate_constant_per_s": {"rev-vdW-DF2": [-5.3, -2.0, 0.4], "r²SCAN+rVV10": [-6.7, -3.1, -0.6], "optB88-vdW": [-3.5, -0.5, 1.7], "RPBE": [-1.1, 1.5, 3.3], "range": [5.6, 4.6, 3.9], "range_without_RPBE": [3.2, 2.6, 2.3]}}}, "in_rev-vdW-DF2": {"apart": {"TaCp2N*": "Ta to 1 N and 2 Ta; C to 1 Ta (×4); H to 1 Ta; C to 2 Ta; N to 2 Ta", "H*": "H to 2 Ta", "TaCpN*": "Ta to 2 N and 4 Ta; C to 1 Ta; N to 2 Ta", "CpH*": "C to 2 Ta; C to 3 Ta; H to 1 Ta; C to 1 Ta (×2)"}, "along_the_path": {"before": {"eV_against_the_top_on_the_structures_mesh": -0.67, "parting_Ta1–C18_Å": 2.33, "forming_C20–H23_Å": 1.11, "bonded": "Ta to 1 N and 2 Ta; C to 1 Ta (×3); H to 1 Ta; N to 2 Ta"}, "top": {"eV_against_the_top_on_the_structures_mesh": 0.0, "parting_Ta1–C18_Å": 3.22, "forming_C20–H23_Å": 1.1, "bonded": "Ta to 1 N and 3 Ta; C to 1 Ta (×3); N to 2 Ta"}, "after": {"eV_against_the_top_on_the_structures_mesh": -0.08, "parting_Ta1–C18_Å": 3.85, "forming_C20–H23_Å": 1.1, "bonded": "Ta to 1 N and 3 Ta; C to 1 Ta (×4); N to 2 Ta"}}, "at_the_top": {"bonds_to_the_slab_Å": {"Ta1–N(s)": [2.11], "Ta1–Ta(s)": [2.78, 2.92, 3.29], "C10–Ta(s)": [2.47], "C12–Ta(s)": [2.38], "C14–Ta(s)": [2.76], "N22–Ta(s)": [1.98, 2.22]}, "own_bonds_Å": {"Ta1–C2": 2.31, "Ta1–C4": 2.43, "C2–C4": 1.43, "Ta1–C6": 2.49, "C4–C6": 1.42, "Ta1–C8": 2.44, "C6–C8": 1.41, "Ta1–C10": 2.28, "C2–C10": 1.47, "C8–C10": 1.45, "C12–C14": 1.42, "C14–C16": 1.44, "C16–C18": 1.37, "C12–C20": 1.52, "C18–C20": 1.5, "Ta1–N22": 1.93}, "bader_charge_e": -0.98, "bader_charges_e": {"Ta1": 1.52, "C2": -0.2, "C4": -0.17, "C6": -0.13, "C8": -0.15, "C10": -0.34, "C12": -0.28, "C14": -0.12, "C16": -0.04, "C18": -0.06, "C20": 0.03, "N22": -1.49}, "work_function_eV": {"clean": 4.27, "with_it": 3.74}, "d_band_centre_of_the_bonded_atoms_when_clean_eV": 0.88, "largest_move_of_a_slab_atom_Å": 0.16, "wavenumbers_cm-1": "10 52 70 87 108 114 116 127 152 155 164 225 269 300 327 332 361 413 539 569 614 655 675 749 757 763 788 790 794 805 819 823 857 870 884 896 908 920 954 977 1020 1024 1044 1049 1076 1079 1088 1193 1221 1246 1263 1338 1342 1353 1383 1385 1399 1487 2590 2855 2973 3036 3085 3113 3120 3124 3135 3138 3141", "structure_Å": "Ta1 0.00 0.00 1.40; C2 -0.67 -2.03 2.28; H3 -1.48 -2.64 1.88; C4 -0.71 -1.17 3.41; H5 -1.60 -0.89 3.97; C6 0.62 -0.74 3.70; H7 0.90 -0.06 4.50; C8 1.51 -1.34 2.78; H9 2.58 -1.19 2.73; C10 0.73 -2.12 1.84; H11 1.15 -3.00 1.26; C12 3.03 3.81 1.91; H13 4.03 4.23 2.08; C14 1.90 4.67 1.90; H15 1.93 5.75 1.77; C16 0.74 3.94 2.34; H17 -0.28 4.34 2.38; C18 1.12 2.70 2.77; H19 0.47 1.98 3.27; C20 2.61 2.54 2.62; H21 3.08 2.53 3.63; N22 -0.96 1.47 0.60; H23 2.91 1.60 2.14; Ta(s) 0.28 1.23 -1.23; Ta(s) -2.12 -1.21 -0.81; Ta(s) 1.20 -1.59 -0.53; N(s) 1.66 0.34 0.15; Ta(s) 3.22 4.09 -0.45; Ta(s) -2.44 2.22 -0.48"}}, "notes": ["Whatever has over nine atoms other than H is in a wider cell than the rest. Each energy is taken against its own cell's clean slab."], "doubts": ["Some of these results are doubtful; see the notes after them."], "notes_on_the_results": {"doubts": ["TaCp2N* has a ring that lies on the slab, and holds its Ta by only one carbon, so it's well on the way to splitting.", "On a rigid slab the saddle has no imaginary mode, so its lowest one is left out of the rates."]}, "run_times": ["a search for a fragment's poses with the learned potential PET-MAD (190 atoms): 2,059 s on 16 vCPUs (Intel Xeon).", "a search for a step's saddles with the learned potential PET-MAD, 2 runs (191 atoms): 5,651 to 9,071 s each on 16 vCPUs (Intel Xeon).", "rev-vdW-DF2 search for a saddle and its ends in our DFT code, with the learned potential PET-MAD choosing the steps, 2 runs (191 atoms): 32,449 to 37,050 s each on 16 vCPUs (AMD EPYC, Intel Xeon).", "rev-vdW-DF2 relaxation of a slab in our DFT code (168 atoms): 202 s on 16 vCPUs (Intel Xeon).", "a run of our DFT code that needed more memory, 2 runs (168 to 191 atoms): 312 to 505 s each on 16 vCPUs (AMD EPYC, Intel Xeon).", "rev-vdW-DF2 single point on a slab in our DFT code, with a search for lower electronic states, 2 runs (168 to 191 atoms): 640 to 890 s each on 32 vCPUs (AMD EPYC, Intel Xeon).", "r²SCAN+rVV10 single point on a slab in our DFT code, with a search for lower electronic states, 2 runs (168 to 191 atoms): 781 to 1,000 s each on 16 vCPUs (Intel Xeon).", "optB88-vdW single point on a slab in our DFT code, with a search for lower electronic states, 2 runs (168 to 191 atoms): 277 to 496 s each on 16 vCPUs (Intel Xeon).", "RPBE single point on a slab in our DFT code, with a search for lower electronic states, 2 runs (168 to 191 atoms): 240 to 431 s each on 16 vCPUs (Intel Xeon).", "rev-vdW-DF2 single point on a slab in our DFT code, with a search for lower electronic states (168 atoms): 192 s on 16 vCPUs (AMD EPYC).", "searches for saddles and their ends with a learned potential, and not DFT (191 atoms): 40 s on one shared H100.", "rev-vdW-DF2 force constants of an adsorbate by finite differences in our DFT code, 4 runs (191 atoms): 4,304 to 4,657 s each on 16 vCPUs (Intel Xeon)."]}